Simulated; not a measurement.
{"fragment": "SiHCl3", "formula": "SiHCl3", "covered_by": "tmm*, 2 in the cell, or 2.1 a nm²", "abbreviations": {"tmm": "trimethylenemethane, C4H6"}, "face": "CsCl-type RuSi(110)", "about": "Part of a network of reactions for the thermal atomic layer deposition of RuSi on itself. The slab was cut from the crystal at rev-vdW-DF2's lattice (a = 2.931 Å), and is 6.3 Å thick, with its lowest 50% of atoms held and Ru and Si outermost. In rev-vdW-DF2 it had the lowest surface energy of 8 endings of 5 low-index faces that aren't polar, each in its smallest cell, at chemical potentials midway between those of the film's equilibria with its two neighbouring solids. In rev-vdW-DF2's tests of this slab with Cl, CO and an adatom, a finer k-mesh than the energies' moved an energy of adsorption by up to 0.03 eV (1.5%), a wider cell (where the site was the same) by 0.02 eV (1.1%), and more held layers by 0.04 eV (2.2%), where the percentages are of those energies' mean size. The film is taken to be this form of the crystal, though it may grow in another, or be amorphous.", "method": "Plane-wave PAW DFT in our DFT code. rev-vdW-DF2 made the structures and vibrations, from starts that learned potentials proposed, and r²SCAN+rVV10, optB88-vdW and RPBE are single points on those structures. optB88-vdW is close kin to rev-vdW-DF2, so their agreement shows little. RPBE has no dispersion, so it binds large fragments too weakly, to the slab and to each other. A star marks what is adsorbed. Energies are electronic, with no zero-point energy unless they say so. PET-MAD ran with D3 dispersion. The slab is Ru32Si32, with its lowest 32 atoms held, in a cell of 0.97 nm² by 25 Å, with a dipole correction. Its k-mesh is 2×2 shifted for structures and 3×3 for energies, which are extrapolated from a Gaussian smearing of 0.2 eV. Each energy had a search for lower electronic states. rev-vdW-DF2's also tested for a magnet, and the other methods have spin only where it found one. In a bond or a structure the slab's atoms are marked (s) and the layer's (l), and z is from the slab's highest atom under the layer alone. Atoms count as bonded within 1.22 times the sum of their covalent radii plus 0.1 Å, and hollows of different stacking aren't told apart. Wavenumbers are with the slab held still, so by the reduced mass the stretch of a bond to one of its atoms is too low, by up to about half where that atom is much the lighter. The layer is held still too, so the stretch of a heavy atom's bond to one of its light atoms can be several times too low. The layer's copies are spectators, and whatever the equation names is added to them. Every structure has that same count, which stay whole on the slab but are arranged anew, and its energy is taken against the layer alone, as its own search arranged it, which needn't be the lowest way. What is added can squeeze the spectators into the rest of a small cell, which can cost more than on a wide face at this coverage. Only a metal atom that is added, bare or in a complex, may bond to spectators, and not if one of its ligands is their like. Any other bond to one counts as another species, and so as another step. Whether such a layer would form, or last at a process's temperature, isn't tested here.", "the_layer_alone_in_rev-vdW-DF2": {"copies_by_their_bonds": {"C to 1 Ru (×2); C to 1 Si": 2}}, "known_errors": ["Against 9 binding energies of H, O and small molecules on Ru, Rh and Ir, derived from measurements, the mean absolute error was 0.33 eV (29% of the mean size) in rev-vdW-DF2, 0.49 (43%) in r²SCAN+rVV10, 0.33 (29%) in optB88-vdW and 0.29 (25%) in RPBE. In rev-vdW-DF2, all of them were too strong. RPBE's error is mostly that of NH₃ and two alkanes, which it binds too weakly or not at all. In rev-vdW-DF2, 7 differences between them of over 0.2 eV (0.61 on average) were 25% off, and 100% had the right sign. So rev-vdW-DF2 missed our pass mark (0.2 eV and 25%, with differences under 50% off and 85% right in sign). Trends between faces are barely tested. No measured case had a halogen, a precursor or a large ligand, or was on Mo or a compound.", "That check is of clean faces. Among spectators only two values were checked, water's binding among O on Ru and CO's barrier to burning among O on Rh (with 0.44 of a layer, against the measured 0.5), and the mean absolute error was 0.18 eV (20% of the mean size) in rev-vdW-DF2, 0.33 (37%) in r²SCAN+rVV10, 0.18 (21%) in optB88-vdW and 0.27 (30%) in RPBE. These are too few for a pass.", "A lower arrangement may exist. A fragment that is no step's reactant has seldom had such a start.", "Of 161 random states and tops on covered faces, a search twice as long from another seed found one lower by over 0.1 eV for 29 (18%), by 1.12 eV at most, and only a higher one for 25. It found one for 1 of the 2 that had none.", "In 14 random cases with no spin in the narrower cells, VASP's r²SCAN+rVV10 gave the saddles' heights over their two ends within 0.008 eV of this program's on average (1.0% of their mean size), and 0.04 eV at worst."], "search": "The learned potential PET-MAD relaxed 56 starts, and then 32 changes to the lowest. The starts brought the free molecule down onto the layer or into a hole in it, or took its poses from the clean face, so a lower form may lie behind a barrier. Some were set aside, as it broke up (9 starts). Another learned potential relaxed the lowest again. DFT relaxed 6 of the proposed structures.", "reaction": "SiHCl3(g) → SiHCl3*", "its_energy_eV": {"covered": {"rev-vdW-DF2": -0.48, "r²SCAN+rVV10": -0.5, "optB88-vdW": -0.61, "RPBE": 0.29, "range": "0.90 eV, 191% of their mean size (0.13 eV without RPBE)", "signs": "differ, but only by RPBE's"}}, "in_rev-vdW-DF2": {"bonded": "no bond to the slab", "bonds_to_the_slab_Å": "none, and the nearest contact is 2.44 Å", "own_bonds_Å": {"Cl1–Si2": 2.06, "Si2–H3": 1.5, "Si2–Cl4": 2.05, "Si2–Cl5": 2.06}, "bader_charge_e": -0.06, "bader_charges_e": {"Cl1": -0.73, "Si2": 2.74, "H3": -0.61, "Cl4": -0.74, "Cl5": -0.73}, "work_function_eV": {"the_layer_alone": 4.26, "with_it": 4.46}, "wavenumbers_cm-1": "10 22 23 35 43 53 161 167 235 445 549 561 747 752 1984", "to_the_nearest_spectators_Å": ["Cl5–H(l) 2.83", "Cl1–H(l) 2.85"], "structure_Å": "Cl1 0.00 0.00 4.33; Si2 0.81 -1.70 3.51; H3 0.93 -1.55 2.02; Cl4 -0.38 -3.31 3.94; Cl5 2.67 -1.96 4.34; H(l) 3.20 -3.79 2.23; H(l) -1.92 -0.17 2.23"}, "notes": ["So that value says nothing of the layer's effect, and isn't given."], "doubts": ["Some of these results are doubtful; see the notes after them."], "notes_on_the_results": {"doubts": ["On PET-MAD 9 of 56 starts of SiHCl3* broke up, so it may split where it reaches the slab, as most of those starts put it in a ready hole in the layer. Its state is only the lowest that stayed whole."]}, "run_times": ["a search for a fragment's layers with the learned potential PET-MAD (124 atoms): 1,858 s on 16 vCPUs (AMD EPYC).", "anneals by molecular dynamics, and relaxations with a learned potential, and not DFT (84 atoms): 142 s on one shared H100.", "relaxations with a learned potential, and not DFT, 2 runs (84 to 89 atoms): 1 to 2 s each on one shared H100.", "rev-vdW-DF2 relaxation of a slab in our DFT code, 11 runs (84 to 89 atoms): 56 to 652 s each on 16 vCPUs (AMD EPYC, Intel Xeon).", "rev-vdW-DF2 single point on a slab in our DFT code, with a search for lower electronic states, 3 runs (84 to 89 atoms): 30 to 273 s each on 16 vCPUs (AMD EPYC, Intel Xeon).", "a search for a fragment's poses with the learned potential PET-MAD (69 atoms): 406 s on 16 vCPUs (AMD EPYC).", "a search for a fragment's poses among spectators with the learned potential PET-MAD (89 atoms): 494 s on 16 vCPUs (Intel Xeon).", "r²SCAN+rVV10 single point on a slab in our DFT code, with a search for lower electronic states, 2 runs (84 to 89 atoms): 120 to 154 s each on 16 vCPUs (AMD EPYC).", "optB88-vdW single point on a slab in our DFT code, with a search for lower electronic states, 2 runs (84 to 89 atoms): 32 to 45 s each on 16 vCPUs (AMD EPYC).", "RPBE single point on a slab in our DFT code, with a search for lower electronic states, 2 runs (84 to 89 atoms): 26 to 41 s each on 16 vCPUs (AMD EPYC).", "rev-vdW-DF2 force constants of an adsorbate by finite differences in our DFT code (89 atoms): 538 s on 16 vCPUs (Intel Xeon)."]}